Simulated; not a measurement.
{"formula": "BaMg2H6", "space_group": "P4/mmm", "property": "relaxed structure and formation energy", "method": {"name": "r²SCAN", "program": "dft", "known_error": "On compounds other than oxides and halides in our tests, it missed measured formation enthalpies by 0.06 eV per atom and volumes by 1.6% on average. Its competing phases and elements may have used any of our builds. Put on one zero, their energies agreed within 0.13 meV per atom in nine of ten, but about one magnetic run in fifty ended in another state."}, "notes": ["A learned potential took the relaxation's first steps, and DFT finished it. No distortion of lower symmetry was looked for, except any that an order of spins or orbitals brings, so the crystal may be unstable against one.", "The hull is built from a list of measured and predicted phases of these elements, in the same method. Most of those were relaxed by a learned potential and then loosely by DFT, which in a few left the potential's cell as it was.", "The formation energy leaves out zero-point energy, which matters with so much hydrogen.", "A label such as H1 counts that element's sites, in the structure's order.", "The formation energy is relative to bcc Ba, hcp Mg and H₂ molecules.", "Our list of phases has no other structure of this formula, so none was compared.", "The gap in r²SCAN is typically 20 to 30% too narrow, by our tests."], "structure": {"cell": {"a": 3.873, "c": 8.284}, "sites": [["Ba", "1a", 0, 0, 0], ["Mg", "2h", 0.5, 0.5, 0.283], ["H", "1c", 0.5, 0.5, 0], ["H", "1d", 0.5, 0.5, 0.5], ["H", "4i", 0, 0.5, 0.226]], "relaxed_in": "r²SCAN", "before_relaxation": {"source": "a calculated one, made by putting other elements into a structure from the Materials Project or the Crystallography Open Database and relaxing it with the learned potential PET-OMat", "space_group": "P4/mmm", "cell": {"a": 3.907, "c": 8.348}, "sites": [["Ba", "1a", 0, 0, 0], ["Mg", "2h", 0.5, 0.5, 0.2826], ["H", "1c", 0.5, 0.5, 0], ["H", "1d", 0.5, 0.5, 0.5], ["H", "4i", 0, 0.5, 0.2255]]}}, "values": {"formation_energy_eV_per_atom": -0.404, "energy_above_hull_meV_per_atom": 36, "cohesive_energy_eV_per_atom": 2.57, "band_gap_eV": 3.13, "gap_is_direct": false, "least_direct_gap_eV": 3.39, "density_g_per_cm3": 2.56, "volume_Å3_per_atom": 13.81, "magnetic_order": "none", "dimensions_of_bonding": 3, "is_polar": false, "nearest_neighbours_Å": {"Mg–H": 1.8, "Ba–H": 2.69}, "neighbours": {"Ba": "12 H (8 at 2.69 and 4 at 2.74 Å) [BaH₁₂ cuboctahedron]", "Mg": "6 H (1 at 1.80, 4 at 1.99 and 1 at 2.34 Å) [MgH₆ octahedron, uneven bonds, angles 76 to 104°]", "H1": "2 Mg at 2.34 Å (180° apart) and 4 Ba at 2.74 Å", "H2": "2 Mg at 1.80 Å (180° apart)", "H3": "2 Mg at 1.99 Å (153° apart) and 2 Ba at 2.69 Å"}, "shortest_distances_of_other_pairs_Å": {"Mg–Mg": 3.59, "Ba–Mg": 3.61, "Ba–Ba": 3.87}, "lowest_mixture_of_other_formulas": [{"formula": "Ba2Mg3H10", "space_group": "C2/m", "share_of_atoms": 0.625, "formation_energy_eV_per_atom": -0.469, "structure_is_from": "the Materials Project"}, {"formula": "Ba2Mg7H18", "space_group": "P-1", "share_of_atoms": 0.375, "formation_energy_eV_per_atom": -0.39, "structure_is_by_analogy": true}], "energy_above_that_mixture_meV_per_atom": 36}, "notes_on_the_results": {"notes": ["Through its 12 H, Ba shares faces with 4 Ba and 8 Mg, and corners with 4 Ba. Through its 6 H, Mg shares faces with 4 Ba, and corners with 6 Mg (Mg–H–Mg 153 to 180°).", "The relaxed crystal is itself among the listed phases, one from Alexandria.", "No moments survive from a start with parallel spins.", "The band gap is indirect, from Γ to M. The least direct gap lies at X."]}, "run_times": {"relaxation_and_ground_state": ["The learned potential PET-MAD, first guess at the structure, which DFT may not use (9 atoms): 9 s on 4 vCPUs (AMD EPYC).", "r²SCAN single point, 2 runs (9 atoms): 3 s (72 k-points, spin-polarised) and 7 s (294 k-points) on 4 vCPUs.", "r²SCAN relaxation (9 atoms, 72 k-points, 5 steps): 8 s on 4 vCPUs (Intel Xeon).", "r²SCAN single point with band energies, 2 runs (9 atoms, 72 k-points): 5 s (bands at 10 k-points) and 13 s (bands at 70 k-points) on 4 vCPUs (Intel Xeon).", "Together these used 3.0 vCPU-minutes."]}}